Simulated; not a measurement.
{"formula": "Cs2PdHg2H4", "space_group": "I4/mmm", "property": "Bader charges", "method": {"name": "r²SCAN, with Bader's analysis of the density", "program": "our DFT code", "known_error": "In our tests on over 100 crystals, our DFT code's and VASP's mean charges of an element differed by 0.01 e in the median, and by about 0.3 e at most, in perchlorates, where our DFT code's match a calculation with all the electrons."}, "notes": ["A Bader charge is not an oxidation state: in a salt it's usually smaller, and in an alloy it also counts how the atoms share the space.", "Our own script averages the atoms' charges, and gives any maximum of the density on a bond between two like atoms of a non-metal or metalloid to those atoms.", "The values leave out spin–orbit coupling.", "The remaining notes are on the crystal's structure and ground state.", "With spin–orbit coupling a gap in r²SCAN is usually too narrow, so it needn't be nearer the real one than the gap without."], "caution": "The crystal's structure or ground state is in some doubt; see the notes after the results.", "values": {"mean_charges_e": {"Cs": 0.81, "Pd": -0.01, "Hg": -0.11, "H": -0.35}, "mean_basin_volumes_Å3": {"Cs": 38.5, "Pd": 20.2, "Hg": 36.7, "H": 12.0}}, "structure": {"cell": {"a": 7.125, "c": 8.621}, "sites": [["Cs", "4d", 0, 0.5, 0.25], ["Pd", "2a", 0, 0, 0], ["Hg", "4e", 0, 0, 0.3229], ["H", "8h", 0.1645, 0.1645, 0]], "relaxed_in": "r²SCAN", "starting_structure": "a calculated one from the Alexandria database"}, "ground_state": {"method": "r²SCAN", "program": "our DFT code", "energy_above_hull_meV_per_atom": 54, "magnetic_order": "none"}, "notes_on_the_results": {"notes": ["The remaining notes are on the crystal's structure and ground state.", "Without spin–orbit coupling, a narrow gap in r²SCAN of a compound of Sb, Te, Hg or Tl can be too wide as well as too narrow."]}, "run_times": {"this_property": ["Our DFT code, r²SCAN single point with Bader charges (9 atoms, 192 k-points): 16 s on 4 vCPUs (Intel Xeon)."]}}